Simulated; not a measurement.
{"series": "Core levels after adsorption of compounds of Ru on bare amorphous InGaZnO₄", "what_changes": "the ligands", "about": "These values are gathered from the members' own records, and the series may have further members that aren't given here. A pair of members is compared in the methods that have both. The methods disagree on it if two put it in opposite orders, each by more than any stated margin, and it's otherwise too close to tell if one is within that margin. Signs are counted likewise. A percentage is null where the mean size is within the margin. Agreement between methods doesn't show that they're right.", "quantities": [{"quantity": "Ru 3d5/2 binding energy from the clean face's vacuum level, in eV", "methods_and_checks": ["Plane-wave PAW DFT in VASP 6.6.1, as the difference of total energies with and without a core hole, corrected on a surface for the hole's periodic images. Each functional takes the same structure, which r²SCAN+rVV10 in our DFT code relaxed, mostly from a learned potential's proposal. Each element's binding energies are tied to one measured line, so the functionals' agreement on their size shows little, and it's their changes between members that test them. The runs have a frozen core, and on our test molecules r²SCAN's 2p shifts of Al, Si, P and S were on average 6 to 7% larger than all-electron PySCF's, by up to 0.6 eV, and some metals' were off by as large a share or more. A small shift whose initial- and final-state parts nearly cancel can be off by a larger one. A member with unlike atoms of an element gives the sort that its note names. Unless the quantity names an element, that atom can be of another element from one member to the next, as the one that binds comes first. Outside metals each face has its own zero, its vacuum level, so a change of binding energy between faces includes that of their potentials, and spectra wouldn't show it as it stands. Members can differ in their site and coverage, and their own records have the known errors."], "members": [{"member": "RuO4", "note": "3d5/2 of Ru in RuO4, bonded to 4 O, and to 2 O of the surface; its own record has a doubt; its sort is unchecked against measurements. Its energy was slow to settle, probably as electrons drifted into a level that the hole pulls down, so every functional's value may include some or all of that transfer. Its values, but for PBEsol's, are from a second start, which stops sooner, with less transfer of electrons, and where a transfer is real the first may be the better.", "r²SCAN": 292.99, "HSE06": 293.95, "PBEsol": 292.13}, {"member": "RuCp2", "note": "3d5/2 of Ru in RuCp2, bonded to 10 C, and to In of the surface; its sort is unchecked against measurements", "r²SCAN": 287.42, "HSE06": 287.46, "PBEsol": 287.24}, {"member": "Ru(EtCp)2", "note": "3d5/2 of Ru in Ru(EtCp)2, bonded to 10 C, and to Zn of the surface; its sort is unchecked against measurements", "r²SCAN": 287.19, "HSE06": 287.23, "PBEsol": 287.01}], "agreement": {"margin": 0.1, "all methods": {"on_each_member's_sign": {"agree": 3, "disagree": 0}, "on_each_pair's_order": {"agree": 3, "disagree": 0}}, "HSE06 against r²SCAN": {"on_each_member's_sign": {"agree": 3, "disagree": 0}, "on_each_pair's_order": {"agree": 3, "disagree": 0}, "mean_difference": 0.347, "mean_absolute_difference_as_percent_of_the_mean_size": 0.1, "mean_absolute_difference_in_changes_between_members_as_percent_of_their_mean_size": 15.9}, "PBEsol against r²SCAN": {"on_each_member's_sign": {"agree": 3, "disagree": 0}, "on_each_pair's_order": {"agree": 3, "disagree": 0}, "mean_difference": -0.407, "mean_absolute_difference_as_percent_of_the_mean_size": 0.1, "mean_absolute_difference_in_changes_between_members_as_percent_of_their_mean_size": 11.7}}}, {"quantity": "shift of the named atom's line from the free molecule's, in eV", "methods_and_checks": ["Plane-wave PAW DFT in VASP 6.6.1, as the difference of total energies with and without a core hole, corrected on a surface for the hole's periodic images. Each functional takes the same structure, which r²SCAN+rVV10 in our DFT code relaxed, mostly from a learned potential's proposal. Each element's binding energies are tied to one measured line, so the functionals' agreement on their size shows little, and it's their changes between members that test them. The runs have a frozen core, and on our test molecules r²SCAN's 2p shifts of Al, Si, P and S were on average 6 to 7% larger than all-electron PySCF's, by up to 0.6 eV, and some metals' were off by as large a share or more. A small shift whose initial- and final-state parts nearly cancel can be off by a larger one. A member with unlike atoms of an element gives the sort that its note names. Unless the quantity names an element, that atom can be of another element from one member to the next, as the one that binds comes first. Outside metals each face has its own zero, its vacuum level, so a change of binding energy between faces includes that of their potentials, and spectra wouldn't show it as it stands. Members can differ in their site and coverage, and their own records have the known errors."], "members": [{"member": "RuO4", "note": "3d5/2 of Ru in RuO4, bonded to 4 O, and to 2 O of the surface; counted from free RuO4's Ru bonded to 4 O; its own record has a doubt; its sort is unchecked against measurements. Its energy was slow to settle, probably as electrons drifted into a level that the hole pulls down, so every functional's value may include some or all of that transfer. Its values, but for PBEsol's, are from a second start, which stops sooner, with less transfer of electrons, and where a transfer is real the first may be the better.", "r²SCAN": -2.66, "HSE06": -2.27, "PBEsol": -2.72}, {"member": "RuCp2", "note": "3d5/2 of Ru in RuCp2, bonded to 10 C, and to In of the surface; counted from free RuCp2's Ru bonded to 10 C; its sort is unchecked against measurements", "r²SCAN": 1.65, "HSE06": 1.69, "PBEsol": 1.52}, {"member": "Ru(EtCp)2", "note": "3d5/2 of Ru in Ru(EtCp)2, bonded to 10 C, and to Zn of the surface; counted from free Ru(EtCp)2's Ru bonded to 10 C; its sort is unchecked against measurements", "r²SCAN": 1.71, "HSE06": 1.75, "PBEsol": 1.59}], "agreement": {"margin": 0.1, "all methods": {"on_each_member's_sign": {"agree": 3, "disagree": 0}, "on_each_pair's_order": {"agree": 2, "disagree": 0, "too_close_to_tell": 1}}, "HSE06 against r²SCAN": {"on_each_member's_sign": {"agree": 3, "disagree": 0}, "on_each_pair's_order": {"agree": 2, "disagree": 0, "too_close_to_tell": 1}, "mean_difference": 0.157, "mean_absolute_difference_as_percent_of_the_mean_size": 7.8, "mean_absolute_difference_in_changes_between_members_as_percent_of_their_mean_size": 8.0}, "PBEsol against r²SCAN": {"on_each_member's_sign": {"agree": 3, "disagree": 0}, "on_each_pair's_order": {"agree": 2, "disagree": 0, "too_close_to_tell": 1}, "mean_difference": -0.103, "mean_absolute_difference_as_percent_of_the_mean_size": 5.1, "mean_absolute_difference_in_changes_between_members_as_percent_of_their_mean_size": 1.6}}}, {"quantity": "shift from the substrate's own line, of a surface atom that the species has changed, in eV", "methods_and_checks": ["Plane-wave PAW DFT in VASP 6.6.1, as the difference of total energies with and without a core hole, corrected on a surface for the hole's periodic images. Each functional takes the same structure, which r²SCAN+rVV10 in our DFT code relaxed, mostly from a learned potential's proposal. Each element's binding energies are tied to one measured line, so the functionals' agreement on their size shows little, and it's their changes between members that test them. The runs have a frozen core, and on our test molecules r²SCAN's 2p shifts of Al, Si, P and S were on average 6 to 7% larger than all-electron PySCF's, by up to 0.6 eV, and some metals' were off by as large a share or more. A small shift whose initial- and final-state parts nearly cancel can be off by a larger one. A member with unlike atoms of an element gives the sort that its note names. Unless the quantity names an element, that atom can be of another element from one member to the next, as the one that binds comes first. Outside metals each face has its own zero, its vacuum level, so a change of binding energy between faces includes that of their potentials, and spectra wouldn't show it as it stands. Members can differ in their site and coverage, and their own records have the known errors."], "members": [{"member": "RuO4", "note": "2p3/2 of surface Zn bonded to 3 O, and to O of the species; its sort is unchecked against measurements", "r²SCAN": 0.58, "HSE06": 0.63, "PBEsol": 0.57}, {"member": "RuCp2", "note": "3d5/2 of surface In bonded to 3 O, and to Ru of the species; its sort is unchecked against measurements", "r²SCAN": -0.39, "HSE06": -0.42, "PBEsol": -0.31}, {"member": "Ru(EtCp)2", "note": "2p3/2 of surface Zn bonded to 2 O, and to Ru of the species; its sort is unchecked against measurements", "r²SCAN": 0.44, "HSE06": 0.45, "PBEsol": 0.46}], "agreement": {"margin": 0.1, "all methods": {"on_each_member's_sign": {"agree": 3, "disagree": 0}, "on_each_pair's_order": {"agree": 3, "disagree": 0}}, "HSE06 against r²SCAN": {"on_each_member's_sign": {"agree": 3, "disagree": 0}, "on_each_pair's_order": {"agree": 3, "disagree": 0}, "mean_difference": 0.01, "mean_absolute_difference_as_percent_of_the_mean_size": 6.4, "mean_absolute_difference_in_changes_between_members_as_percent_of_their_mean_size": 8.2}, "PBEsol against r²SCAN": {"on_each_member's_sign": {"agree": 3, "disagree": 0}, "on_each_pair's_order": {"agree": 3, "disagree": 0}, "mean_difference": 0.03, "mean_absolute_difference_as_percent_of_the_mean_size": 7.8, "mean_absolute_difference_in_changes_between_members_as_percent_of_their_mean_size": 9.3}}}, {"quantity": "C 1s binding energy from the clean face's vacuum level, in eV", "methods_and_checks": ["Plane-wave PAW DFT in VASP 6.6.1, as the difference of total energies with and without a core hole, corrected on a surface for the hole's periodic images. Each functional takes the same structure, which r²SCAN+rVV10 in our DFT code relaxed, mostly from a learned potential's proposal. Each element's binding energies are tied to one measured line, so the functionals' agreement on their size shows little, and it's their changes between members that test them. The runs have a frozen core, and on our test molecules r²SCAN's 2p shifts of Al, Si, P and S were on average 6 to 7% larger than all-electron PySCF's, by up to 0.6 eV, and some metals' were off by as large a share or more. A small shift whose initial- and final-state parts nearly cancel can be off by a larger one. A member with unlike atoms of an element gives the sort that its note names. Unless the quantity names an element, that atom can be of another element from one member to the next, as the one that binds comes first. Outside metals each face has its own zero, its vacuum level, so a change of binding energy between faces includes that of their potentials, and spectra wouldn't show it as it stands. Members can differ in their site and coverage, and their own records have the known errors."], "members": [{"member": "RuCp2", "note": "1s of C in RuCp2, bonded to H, 2 C and Ru; its sort is unchecked against measurements", "r²SCAN": 291.29, "HSE06": 291.42, "PBEsol": 291.29}, {"member": "Ru(EtCp)2", "note": "1s of C in Ru(EtCp)2, bonded to H, 2 C and Ru; its sort is unchecked against measurements", "r²SCAN": 291.18, "HSE06": 291.31, "PBEsol": 291.2}], "agreement": {"margin": 0.1, "all methods": {"on_each_member's_sign": {"agree": 2, "disagree": 0}, "on_each_pair's_order": {"agree": 0, "disagree": 0, "too_close_to_tell": 1}}, "HSE06 against r²SCAN": {"on_each_member's_sign": {"agree": 2, "disagree": 0}, "on_each_pair's_order": {"agree": 1, "disagree": 0}, "mean_difference": 0.13, "mean_absolute_difference_as_percent_of_the_mean_size": 0.0, "mean_absolute_difference_in_changes_between_members_as_percent_of_their_mean_size": 0.0}, "PBEsol against r²SCAN": {"on_each_member's_sign": {"agree": 2, "disagree": 0}, "on_each_pair's_order": {"agree": 0, "disagree": 0, "too_close_to_tell": 1}, "mean_difference": 0.01, "mean_absolute_difference_as_percent_of_the_mean_size": 0.0, "mean_absolute_difference_in_changes_between_members_as_percent_of_their_mean_size": 18.2}}}]}